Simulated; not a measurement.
{"material": "amorphous La₇₂Sr₂₈ oxide", "nominal_atomic_percent": {"La": 30.51, "O": 57.63, "Sr": 11.86}, "how_its_cells_were_made": "The learned potential PET-MAD-S 1.6 cooled 6 melts of about 98 atoms (starting temperature 4000 to 4300 K) at 87 to 280 K/ps, with its pressure corrected to DFT's, to 45% of their starting temperature, and then to 300 K in a few ps. VASP, in r²SCAN+rVV10 without spin, then relaxed each glass's atoms and volume at 0 K. Springs kept the hot anions from pairing. So fast a quench leaves more disorder than a real glass has, and the composition may really crystallise or unmix.", "remarks": ["Some of these results are doubtful; see the notes after them."], "cells": 5, "density": {"method": "The volume that VASP's r²SCAN+rVV10 gave after the learned potential's quench.", "known_error": "It was 4% from the measured density (root mean square) in 45 oxide glasses and dense films.", "g_per_cm3": 5.69}, "thermal_conductivity": {"method": "Calculated by the harmonic theory of Allen and Feldman, in r²SCAN+rVV10 without spin, by our plane-wave PAW DFT code. That relaxed each cell's atoms again at its volume, to 0.003 eV/Å, and found its force constants by perturbation theory, at 500 eV and Γ. They were interpolated to 4×4×4 wavevectors, with the long-ranged forces of the Born charges. A mode's diffusivity sums its couplings to the others by the heat flux, and we gave that sum's delta function a Gaussian's standard deviation of 0.75 to 0.77 meV, which is four spacings of the lower half of the modes. The modes have Bose–Einstein statistics, and the structure is frozen at every temperature. Anharmonicity, the long free paths of sound waves, any electrons' heat and a film's interfaces are left out.", "known_error": "It usually reads low, and it failed its check on films. For about 55 bulk oxide glasses at room temperature, it gave a median 0.8 of the measured value, and 0.65 to 1.1 for eight in ten. About a quarter of those were measured as diffusivities, which we multiplied by our own heat capacities. For 19 oxide and nitride films the median was 0.8 too, but that range was 0.5 to 1.6, and it predicted the changes between one laboratory's films no better than assuming none. In–Zn and In–Ga–Zn oxides read 0.45 to 0.75, and no oxide of Hf or Zr could be checked. Other temperatures are nearly unchecked, and the cold values can be much lower still, as Si₃N₄'s was at 100 K.", "numerical_tests": "In tests on three to fourteen oxide cells each, other k-points, a higher cutoff or HSE06 moved the value at 300 K by under 2%. Twice the atoms moved Al₂O₃'s by 2%, and SiO₂'s by −1 ± 8%. VASP's force constants, with our own sum, agreed within 3% in two cells.", "cautions": ["Some of these results are doubtful; see the notes after them."], "at_300_k_w_per_m_k": 0.698, "its_standard_error_over_the_cells": 0.01, "by_cell_at_300_k_w_per_m_k": {"1": 0.677, "2": 0.681, "3": 0.678, "4": 0.726, "5": 0.728}, "thermal_diffusivity_at_300_k_mm2_per_s": 0.35, "by_temperature_w_per_m_k": {"100 K": 0.443, "150 K": 0.56, "200 K": 0.629, "250 K": 0.671, "300 K": 0.698, "400 K": 0.728, "500 K": 0.743, "600 K": 0.752}, "notes_on_the_results": {"cautions": ["In cell 1, the Bragg reflections are near or over our limit for a glass, so there may be some crystalline order.", "In cells 2, 4 and 5, some interpolated modes away from Γ are imaginary, and are left out."]}}, "minimum_thermal_conductivity": {"method": "Cahill and Pohl's formula, for comparison, with the speeds of sound from Voigt's averages of VASP's r²SCAN+rVV10 elastic constants. For those a learned potential proposed how the ions follow a strain.", "known_error": "For about 75 oxides and nitrides, the value at 300 K was a median 1.0 times the measured one, and 0.7 to 1.6 for eight in ten. Such cells' Young's moduli average about a fifth under the measured ones, so the speeds are probably a tenth low.", "longitudinal_and_transverse_speeds_km_per_s": [4.17, 2.12], "at_300_k_w_per_m_k": 0.64, "at_high_temperature_w_per_m_k": 0.68}, "thermodynamics": {"method": "Our harmonic sums over the same r²SCAN+rVV10 modes of our DFT code, at constant volume.", "known_error": "They weren't checked against measurements. They leave out anharmonicity, expansion, the glass transition and the configurational entropy.", "heat_capacity_j_per_g_k": {"100 K": 0.189, "150 K": 0.26, "200 K": 0.305, "250 K": 0.333, "300 K": 0.351, "400 K": 0.371, "500 K": 0.382, "600 K": 0.388}, "vibrational_entropy_at_300_k_j_per_k_and_mole_of_atoms": 27.8, "zero_point_energy_mev_per_atom": 45.4}, "vibrations": {"method": "Our sums over the same harmonic r²SCAN+rVV10 modes and Allen–Feldman diffusivities of our DFT code, with the cells pooled. A participation ratio is 1 where all atoms share a mode's energy equally.", "known_error": "They weren't checked against measurements. In four cells of various glasses, VASP's wavenumbers agreed within about 5 cm⁻¹ (root mean square). So small a cell describes the lowest band poorly, and overstates a localised mode's participation ratio.", "columns": ["per cent of the modes", "their mean diffusivity in mm²/s", "per cent of the conductivity at 300 K", "their mean participation ratio at Γ", "per cent of the infrared intensity at Γ, by the Born charges of every cell"], "by_wavenumber_per_cm": {"0 to 50": [3.9, 0.731, 9.3, 0.27, 0.3], "50 to 100": [13.1, 0.509, 21.6, 0.3, 1.6], "100 to 150": [14.2, 0.443, 20.1, 0.33, 3.5], "150 to 200": [12.5, 0.315, 12.2, 0.39, 11.2], "200 to 250": [11.4, 0.248, 8.4, 0.38, 27.3], "250 to 300": [11.8, 0.278, 9.3, 0.34, 27.2], "300 to 350": [11.0, 0.266, 7.9, 0.33, 15.3], "350 to 400": [7.8, 0.221, 4.4, 0.28, 8.4], "400 to 450": [3.2, 0.185, 1.4, 0.26, 1.6], "450 to 500": [4.4, 0.246, 2.3, 0.28, 1.4], "500 to 550": [4.6, 0.268, 2.5, 0.23, 1.5], "550 to 600": [2.0, 0.184, 0.7, 0.12, 0.7]}}, "dielectric_response": {"method": "Perturbation theory in r²SCAN+rVV10 by our DFT code, on a shifted 2×2×2 mesh, with the ions' part from the harmonic modes at Γ. One soft mode can dominate that part in a cell, so these are medians over every cell.", "known_error": "These weren't themselves checked against measurements. In 356 oxide cells both constants were a median 2% above those of a method in VASP, whose static constant erred by about 25% against measured oxides. That one was 1.6 to 1.8 times too high for five of nine films with much La or Zr, and only 0.4 to 0.6 of the four highest measured constants, those of Nb₂O₅, SrTa₂O₆, LaLuO₃ and a bismuth borate.", "electronic_dielectric_constant": 4.0, "static_dielectric_constant": 21.9, "mean_born_charges_e": {"La": 3.92, "O": -2.58, "Sr": 2.44}}, "notes_on_the_results": {"remarks": ["1 of the 6 melts showed Bragg peaks at first, and ended amorphous only when cooled again, faster.", "1 of the 6 melts ended with crystallites or stacked layers, and is left out."]}, "run_times": ["r²SCAN+rVV10 relaxation, perturbation theory with a field and Allen–Feldman sums in our DFT code, 5 runs (97 to 99 atoms): 649 to 846 s each on 16 vCPUs (AMD EPYC)."]}